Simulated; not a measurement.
{"formula": "K2Bi8Se13", "space_group": "C2/m", "property": "relaxed structure and formation energy", "method": {"name": "r²SCAN+rVV10", "program": "dft", "known_error": "On compounds with a large volume per atom in our tests, it missed measured formation enthalpies by 0.06 eV per atom and volumes by 1.7% on average. Its competing phases and elements may have used any of our builds. Put on one zero, their energies agreed within 0.13 meV per atom in nine of ten, but about one magnetic run in fifty ended in another state."}, "notes": ["A learned potential took the relaxation's first steps, and DFT finished it. No distortion of lower symmetry was looked for, except any that an order of spins or orbitals brings, so the crystal may be unstable against one.", "The values with spin–orbit coupling rest on a further run, with no atom moved. All the others leave it out. In our tests on four compounds of Pb, formation energies lay 0.12 eV per atom below measured enthalpies on average without the coupling, and 0.03 below with it.", "The hull is built from a list of measured and predicted phases of these elements, in the same method. Most of those were relaxed by a learned potential and then loosely by DFT, which in a few left the potential's cell as it was.", "Without spin–orbit coupling, which lowers free atoms of Tl, Pb, Bi and Po, the cohesive energy is too high.", "A label such as Bi1 counts that element's sites, in the structure's order.", "The formation energy is relative to bcc K, rhombohedral Bi and trigonal Se.", "Without spin–orbit coupling, the gap in r²SCAN+rVV10 of a compound of Pb, Bi or Po can be far wider than the real one, as it is in PbTe and Bi₂Te₃.", "With spin–orbit coupling a gap in r²SCAN+rVV10 is usually too narrow, so it needn't be nearer the real one than the gap without."], "caution": "Some of these results are doubtful; see the notes after them.", "structure": {"cell": {"a": 27.205, "b": 4.165, "c": 12.14, "beta": 91.83}, "sites": [["K", "4i", 0.4135, 0, 0.4488], ["Bi", "4i", 0.0751, 0, 0.2057], ["Bi", "4i", 0.1888, 0, 0.9532], ["Bi", "4i", 0.2813, 0, 0.6329], ["Bi", "4i", 0.4411, 0, 0.121], ["Se", "2a", 0, 0, 0], ["Se", "4i", 0.111, 0, 0.7706], ["Se", "4i", 0.1405, 0, 0.3827], ["Se", "4i", 0.2544, 0, 0.1431], ["Se", "4i", 0.2915, 0, 0.4114], ["Se", "4i", 0.3703, 0, 0.929], ["Se", "4i", 0.4819, 0, 0.6975]], "relaxed_in": "r²SCAN+rVV10", "before_relaxation": {"source": "a calculated one from the Materials Project", "space_group": "C2/m", "cell": {"a": 27.439, "b": 4.186, "c": 12.286, "beta": 92.28}, "sites": [["K", "4i", 0.4122, 0, 0.4465], ["Bi", "4i", 0.0755, 0, 0.2044], ["Bi", "4i", 0.1886, 0, 0.9551], ["Bi", "4i", 0.2823, 0, 0.6308], ["Bi", "4i", 0.4415, 0, 0.1188], ["Se", "2a", 0, 0, 0], ["Se", "4i", 0.1098, 0, 0.7745], ["Se", "4i", 0.1404, 0, 0.3824], ["Se", "4i", 0.2556, 0, 0.1408], ["Se", "4i", 0.2905, 0, 0.4117], ["Se", "4i", 0.3703, 0, 0.9293], ["Se", "4i", 0.481, 0, 0.7016]]}}, "values": {"formation_energy_eV_per_atom": -0.613, "energy_above_hull_meV_per_atom": 0, "cohesive_energy_eV_per_atom": 3.11, "band_gap_eV": 1.07, "gap_is_direct": false, "least_direct_gap_eV": 1.23, "density_g_per_cm3": 6.71, "volume_Å3_per_atom": 29.89, "magnetic_order": "none", "formation_energy_with_spin_orbit_eV_per_atom": -0.519, "band_gap_with_spin_orbit_eV": 0.53, "least_direct_gap_with_spin_orbit_eV": 0.68, "dimensions_of_bonding": 3, "is_polar": false, "nearest_neighbours_Å": {"Bi–Se": 2.71, "K–Se": 3.3}, "neighbours": {"K": "7 Se at 3.30 to 3.50 Å", "Bi1, Bi2 and Bi4": "6 Se at 2.75 to 3.18 Å [BiSe₆ octahedron, uneven bonds, angles 84 to 96°]", "Bi3": "5 Se (1 at 2.71, 2 at 2.91 and 2 at 2.99 Å)", "Se1": "6 Bi (4 at 3.03 and 2 at 3.18 Å)", "Se2, Se3 and Se7": "3 Bi at 2.75 to 3.02 Å and 2 K at 3.30 to 3.50 Å", "Se4": "3 Bi at 2.87 Å", "Se5": "3 Bi (1 at 2.71 and 2 at 2.91 Å) and 1 K at 3.34 Å", "Se6": "5 Bi (1 at 2.98, 2 at 3.02 and 2 at 3.06 Å)"}, "lowest_mixture_of_other_formulas": [{"formula": "KBi3Se5", "space_group": "C2/m", "share_of_atoms": 0.783, "formation_energy_eV_per_atom": -0.657, "structure_is_by_analogy": true}, {"formula": "Bi2Se3", "space_group": "R-3m", "share_of_atoms": 0.217, "formation_energy_eV_per_atom": -0.439, "structure_is_from": "the Materials Project"}], "energy_above_that_mixture_meV_per_atom": -4}, "measured": ["Measured on K2Bi8Se13 (phase not stated): band gap 0.76 eV.", "Measured on K2Bi8Se13 (β, P21/m): band gap 0.59 eV (298 K).", "Measured on K2Bi8Se13 (β, P21/m): optical gap 0.54 eV (approximate value, optical).", "Measured on K2Bi8Se13 (β, P21/m): optical gap 0.59 eV (infrared absorption)."], "notes_on_the_results": {"notes": ["Through its 5 to 6 Se, each Bi shares edges with 4 to 9 Bi, and corners with 2 to 5 Bi (Bi–Se–Bi 113 to 180°). That count leaves out K.", "Learned potentials relaxed some other structures of this formula and put them higher, and DFT didn't calculate them, so one may still be lower. The nearest is in space group P2_1/m, and is estimated to lie about 25 meV per atom higher.", "The relaxed crystal is itself among the listed phases, one from the Materials Project, and the Materials Project or the COD lists a sample in its space group.", "No moments survive from a start with parallel spins.", "The band gap is indirect, from a point near k = (0.22, 0, 0.21) to the zone-boundary point k = (1, 0, 0). At their nearest, the two edges' k-points lie 0.21 Å⁻¹ apart. The least direct gap lies at a point near k = (0.89, 0, 0.06). Here k is in the reciprocal axes of the conventional cell.", "Its band edges weren't searched for again with spin–orbit coupling, so its gap with that may be too wide."]}, "run_times": {"relaxation_and_ground_state": ["r²SCAN+rVV10 single point, 2 runs (23 atoms): 27 s (10 k-points) and 50 s (20 k-points, spin-polarised) on 4 vCPUs.", "r²SCAN+rVV10 single point (23 atoms, 60 k-points): 12 s on 16 vCPUs (AMD EPYC).", "r²SCAN+rVV10 relaxation (23 atoms, 20 k-points, 7 steps): 29 s on 16 vCPUs (AMD EPYC).", "r²SCAN+rVV10 single point with band energies, 3 runs (23 atoms, 20 k-points): from 14 s (bands at 29 k-points) to 20 s (bands at 35 k-points) on 16 vCPUs (AMD EPYC), summing to 53 s.", "r²SCAN+rVV10 single point with band energies (23 atoms, 20 k-points, bands at 59 k-points): 59 s on 4 vCPUs (AMD EPYC 9R45).", "r²SCAN+rVV10+SOC single point with band energies (23 atoms, 10 k-points, bands at 13 k-points): 24 s on 16 vCPUs (AMD EPYC).", "Together these used 41 vCPU-minutes."]}}